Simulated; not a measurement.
{"formula": "YScPt2Sb2", "space_group": "Pm", "property": "band gap", "method": {"name": "HSE06, without phonons or spin–orbit coupling, but for the values that name the coupling", "program": "dft", "known_error": "In our tests on nine compounds of Pd, Pt or Ir without moments, none an oxide, fluoride or chloride, HSE06 missed the measured gap by 0.3 eV on average, either way."}, "notes": ["The change that spin–orbit coupling makes to the gap is from HSE06 made self-consistent with it.", "HSE06's band edges weren't searched for again with the coupling, so its gap with that may really be narrower.", "Coordinates of k are in the reciprocal axes of the conventional cell."], "caution": "The crystal's structure or ground state is in some doubt; see the notes after the results.", "structure": {"cell": {"a": 9.158, "b": 4.574, "c": 13.724, "beta": 109.41}, "sites": [["Y", "1a", 0, 0, 0], ["Y", "1a", 0.2502, 0, 0.498], ["Y", "1a", 0.5024, 0, 0.9998], ["Y", "1b", 0.1242, 0.5, 0.7469], ["Sc", "1a", 0.7472, 0, 0.496], ["Sc", "1b", 0.3766, 0.5, 0.2498], ["Sc", "1b", 0.6262, 0.5, 0.7463], ["Sc", "1b", 0.8747, 0.5, 0.2502], ["Pt", "1a", 0.1875, 0, 0.8737], ["Pt", "1a", 0.4418, 0, 0.3701], ["Pt", "1a", 0.6859, 0, 0.8661], ["Pt", "1a", 0.9294, 0, 0.3708], ["Pt", "1b", 0.0665, 0.5, 0.133], ["Pt", "1b", 0.3244, 0.5, 0.6264], ["Pt", "1b", 0.5679, 0.5, 0.1322], ["Pt", "1b", 0.8036, 0.5, 0.6178], ["Sb", "1a", 0.1258, 0, 0.2512], ["Sb", "1a", 0.3793, 0, 0.7484], ["Sb", "1a", 0.6262, 0, 0.2504], ["Sb", "1a", 0.8694, 0, 0.7433], ["Sb", "1b", 0.2524, 0.5, 0.0032], ["Sb", "1b", 0.5019, 0.5, 0.495], ["Sb", "1b", 0.751, 0.5, 0.9988], ["Sb", "1b", 0.994, 0.5, 0.4956]], "relaxed_in": "r²SCAN", "starting_structure": "a calculated one from the Open Quantum Materials Database"}, "values": {"band_gap_eV": 0.86, "gap_type": "direct", "valence_top_at": "Γ", "conduction_bottom_at": "Γ", "least_direct_gap_eV": 0.86, "band_gap_with_spin_orbit_eV": 0.69, "least_direct_gap_with_spin_orbit_eV": 0.69}, "ground_state": {"method": "r²SCAN", "program": "dft", "energy_above_hull_meV_per_atom": 10, "band_gap_eV": 0.68, "band_gap_with_spin_orbit_eV": 0.52, "magnetic_order": "none"}, "notes_on_the_results": {"notes": ["The conduction bands are as low at the zone-boundary point k = (0, 0, 0.5), to within 0.01 eV.", "The remaining notes are on the crystal's structure and ground state.", "The ground state's band edges weren't searched for again with spin–orbit coupling, so its gap with that may be too wide."]}, "run_times": {"this_property": ["HSE06 single point with band energies (24 atoms, 30 k-points, bands at 6 k-points): 54 s on 32 vCPUs (AMD EPYC).", "HSE06 single point with band energies (24 atoms, 8 k-points, bands at 2 k-points): 42 s on 16 vCPUs (Intel Xeon).", "HSE06+SOC single point with band energies (24 atoms, 8 k-points, bands at 2 k-points): 2.2 min on 32 vCPUs (AMD EPYC).", "Together these used 1.8 vCPU-hours."]}}